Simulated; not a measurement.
{"formula": "C6H7N3O", "space_group": "C2/c", "property": "band gap", "method": {"name": "HSE06, without phonons or spin–orbit coupling, but for the values that name the coupling", "program": "dft", "known_error": ""}, "notes": ["Coordinates of k are in the reciprocal axes of the conventional cell."], "values": {"band_gap_eV": 3.63, "gap_type": "indirect", "valence_top_at": "zone-boundary point k = (0.5, 0.5, 0)", "conduction_bottom_at": "zone-boundary point k = (1, 0, 0)", "least_direct_gap_eV": 3.72, "least_direct_gap_at": "zone-boundary point k = (0.5, 0.5, 0)", "band_gap_with_spin_orbit_eV": 3.63}, "structure": {"cell": {"a": 20.957, "b": 4.62, "c": 12.66, "beta": 104.74}, "sites": [["C", "8f", 0.0492, -0.0007, 0.3943], ["C", "8f", 0.0981, 0.1659, 0.8678], ["C", "8f", 0.1231, 0.2305, 0.5328], ["C", "8f", 0.1334, 0.4477, 0.6209], ["C", "8f", 0.1629, 0.1239, 0.9275], ["C", "8f", 0.1756, 0.0749, 0.5119], ["H", "8f", -0.002, 0.0315, 0.8503], ["H", "8f", 0.0381, 0.4048, 0.0759], ["H", "8f", 0.0857, 0.3241, 0.8026], ["H", "8f", 0.0917, 0.234, 0.1861], ["H", "8f", 0.2026, 0.2452, 0.9078], ["H", "8f", 0.2252, 0.1118, 0.5613], ["H", "8f", 0.2375, 0.2158, 0.2821], ["O", "8f", 0.1918, 0.3001, 0.2607], ["N", "8f", 0.0607, 0.1967, 0.4739], ["N", "8f", 0.0806, 0.4062, 0.1358], ["N", "8f", 0.1928, 0.4873, 0.6822]], "relaxed_in": "r²SCAN+rVV10", "starting_structure": "a measured one from the Crystallography Open Database"}, "ground_state": {"method": "r²SCAN+rVV10", "program": "dft", "energy_above_hull_meV_per_atom": 268, "band_gap_eV": 2.7, "magnetic_order": "none"}, "notes_on_the_results": {"notes": ["Spin–orbit coupling doesn't change the gap in r²SCAN on this structure, and so is taken not to change HSE06's."]}, "run_times": {"this_property": ["HSE06 single point with band energies (68 atoms, 25 k-points, bands at 6 k-points): 54 s on 32 vCPUs (Intel Xeon).", "r²SCAN single point, 2 runs (68 atoms): 8 s (25 k-points) and 23 s (81 k-points) on 16 vCPUs (Intel Xeon).", "r²SCAN single point with band energies, 3 runs (68 atoms, 25 k-points): from 22 s (bands at 58 k-points) to 23 s (bands at 11 k-points) on 16 vCPUs (Intel Xeon), summing to 67 s.", "r²SCAN+SOC single point with band energies (68 atoms, 25 k-points, with a search for the band edges over many further k-points): 44 s on 16 vCPUs (Intel Xeon).", "Together these used 67 vCPU-minutes.", "Of these, the runs added for a study of the band edges with spin–orbit coupling (methods run: r²SCAN, r²SCAN+SOC) used 38 vCPU-minutes.", "A calculation may also rest on runs that weren't added for it."]}}